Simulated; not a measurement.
{"formula": "MgC2", "space_group": "P4_2/mnm", "property": "Seebeck coefficient against doping and temperature", "of": {"carriers": "electrons"}, "method": {"name": "Boltzmann equation at a constant relaxation time, on HSE06's bands with spin–orbit coupling, as our own script fitted them to its levels and r²SCAN's", "program": "The DFT code and BoltzTraP2 26.3.1"}, "notes": ["BoltzTraP2 interpolated the bands from 251 k-points that symmetry leaves distinct, and misses further points near the edges by about 2 meV.", "Each mass is that of one parabolic band with as many electrons and the same conductivity or Seebeck coefficient.", "The values without an axis are for grains of all orientations side by side.", "While one sign of carrier conducts, the coefficient depends on how the relaxation time changes with energy, and not on its length. The second set of values has scattering in proportion to the density of states, which in doped crystals missed measurements by more, nearly always falling short, and sometimes had the wrong sign.", "The highest power factor is sought among the dopings of 10¹⁷ to 10²¹ per cm³ that give the coefficient the carriers' own sign, and leave the Fermi level within 0.5 eV of the gap.", "Doping only moves the Fermi level in the static crystal's bands, which is crude at 10²¹ per cm³. Phonon drag and polarons are left out, and whether the crystal can be so doped or so heated isn't calculated.", "The remaining notes are on the crystal's structure and ground state.", "The gap in r²SCAN is typically 20 to 30% too narrow, by our tests."], "caution": "Some of these results are doubtful; see the notes after them.", "values": {"net_doping_per_cm3": [1e+18, 1e+19, 1e+20, 1e+21], "seebeck_coefficient_microvolt_per_K": {"300 K": [-402, -212, -67, null], "600 K": [-492, -296, -122, null], "900 K": [-545, -348, -164, null]}, "seebeck_coefficient_with_scattering_by_density_of_states_microvolt_per_K": {"300 K": [-355, -170, -45, null], "600 K": [-445, -251, -88, null], "900 K": [-497, -302, -124, null]}, "seebeck_coefficient_by_axis_microvolt_per_K": {"a": {"300 K": [-402, -212, -67, null], "600 K": [-492, -296, -122, null], "900 K": [-544, -348, -164, null]}, "c": {"300 K": [-404, -213, -68, null], "600 K": [-494, -298, -124, null], "900 K": [-547, -350, -166, null]}}, "conductivity_over_relaxation_time_1e18_per_ohm_m_s": {"300 K": [0.067, 0.67, 6.5, null], "600 K": [0.066, 0.65, 6.4, null], "900 K": [0.064, 0.64, 6.3, null]}, "conductivity_over_relaxation_time_by_axis_1e18_per_ohm_m_s": {"a": {"300 K": [0.089, 0.88, 8.6, null], "600 K": [0.087, 0.87, 8.5, null], "900 K": [0.085, 0.85, 8.4, null]}, "c": {"300 K": [0.023, 0.23, 2.3, null], "600 K": [0.023, 0.23, 2.3, null], "900 K": [0.023, 0.23, 2.2, null]}}, "fermi_level_above_the_conduction_band_bottom_eV": {"300 K": [-0.06, 0.01, 0.15, null], "600 K": [-0.17, -0.04, 0.14, null], "900 K": [-0.3, -0.11, 0.12, null]}, "conductivity_mass_in_electron_masses": {"300 K": [0.42, 0.42, 0.44, null], "600 K": [0.43, 0.43, 0.44, null], "900 K": [0.44, 0.44, 0.45, null]}, "seebeck_mass_in_electron_masses": {"300 K": [0.49, 0.49, 0.5, null], "600 K": [0.49, 0.49, 0.5, null], "900 K": [0.5, 0.5, 0.5, null]}, "highest_power_factor_over_relaxation_time_1e10_W_per_m_K2_s": {"300 K": 3.5, "600 K": 9.6, "900 K": 17}, "doping_at_that_power_factor_per_cm3": {"300 K": 3e+19, "600 K": 9e+19, "900 K": 2e+20}, "seebeck_coefficient_at_that_power_factor_microvolt_per_K": {"300 K": -129, "600 K": -132, "900 K": -135}, "gap_of_these_bands_eV": 3.77}, "structure": {"cell": {"a": 3.936, "c": 4.935}, "sites": [["Mg", "2a", 0, 0, 0], ["C", "4f", 0.3882, 0.3882, 0]], "relaxed_in": "r²SCAN", "starting_structure": "a calculated one from the Materials Project"}, "ground_state": {"method": "r²SCAN", "program": "dft", "energy_above_hull_meV_per_atom": 310, "magnetic_order": "none"}, "notes_on_the_results": {"notes": ["The bands are r²SCAN's, corrected by a fit to HSE06's own levels at 83 k-points. Near the edges the fit misses a point that is left out of it by about 7 meV, on average.", "The bands have a gap of 3.77 eV, against a gap of 2.90 eV in r²SCAN with spin–orbit coupling.", "Within 0.3 eV of their bottom, the conduction bands have minima at Γ (one valley). Near the valence band's top the fit misses one of HSE06's own levels by 42 meV.", "A null Seebeck coefficient at one doping is where the Fermi level would lie over 0.5 eV beyond the gap, which wasn't calculated."], "on_the_method": {"known_error": "In our only tests with gaps over 1 eV in r²SCAN, on three oxides and TiCoSb, whose gaps reach 2.2 eV, it fell short of all 14 measured coefficients, typically by a third."}}, "run_times": {"this_property": ["r²SCAN+SOC single point with band energies, 4 runs (6 atoms, 108 k-points): from 7 s (bands at 15 k-points) to 11 s (bands at 60 k-points) on 4 vCPUs (AMD EPYC), summing to 37 s.", "r²SCAN+SOC single point with band energies (6 atoms, 108 k-points, bands at 159 k-points): 11 s on 16 vCPUs (AMD EPYC).", "Gaussian-process model of a hybrid's correction to the bands, 4 runs: 1 to 2 s each on 4 vCPUs (Intel Xeon), summing to 6 s.", "HSE06+SOC single point with band energies, 3 runs (6 atoms, 64 k-points, light settings): from 25 s (bands at 20 k-points) to 30 s (bands at 28 k-points) on 16 vCPUs (AMD EPYC), summing to 81 s.", "BoltzTraP2, band interpolation and Boltzmann transport (6 atoms, 5 bands, 251 irreducible k-points): 9 s on 4 vCPUs (Intel Xeon).", "BoltzTraP2, band interpolation and search for valleys (6 atoms, 5 bands, 251 irreducible k-points): 5 s on 4 vCPUs (Intel Xeon).", "Together these used 28 vCPU-minutes."]}}